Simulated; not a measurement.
{"formula": "Lu3Ga5O12", "space_group": "Ia-3d", "property": "point defect", "of": {"defect": "Cl on O's site"}, "method": {"name": "r²SCAN supercell at one k-point, searched from several starting structures in PBEsol, relaxed in VASP, given its energies by single points in our DFT code, corrected for its size, and set against HSE06's band edges", "program": "VASP 6.6.1 for the supercells' structures, with our DFT code for their energies, our DFT code for the band edges and the permittivity, and pydefect 0.10.1 for the correction", "known_error": "Twenty donors' levels were 0.15 eV from measured ones on average, but the seven deeper than 0.1 eV were 0.4 off and the worst 1.4; formation energies were 0.5 eV off for Schottky and Frenkel pairs, nearly all in halides, and a like calculation of neutral oxygen vacancies was 0.8 eV off. All those tests but the oxygen vacancies' had VASP's energies for the supercells, and not our DFT code's. The cells weren't relaxed again in our DFT code, which would usually change the energies only slightly."}, "notes": ["Charges from +1 to −1 were calculated, in a supercell of 80 atoms whose images lie 10.5 Å apart. There, at one mean-value k-point, away from Γ, VASP relaxed eleven defect structures with PBEsol, and then, with r²SCAN, the best at each charge that the defect held. A relaxation stops, often at its first step in the second functional, once it is predicted to gain under 4 meV more in the first or 8 meV in the second, and that gain is counted. One that runs out of steps may have up to 50 meV left. The size correction (after Kumagai and Oba) uses a static permittivity of 13.2.", "The remaining notes are on the crystal's structure and ground state.", "The gap in r²SCAN is typically 20 to 30% too narrow, by our tests."], "caution": "Some of these results are doubtful; see the notes after them.", "structure": {"cell": {"a": 12.172}, "sites": [["Lu", "24c", 0.125, 0, 0.25], ["Ga", "16a", 0, 0, 0], ["Ga", "24d", 0.375, 0, 0.25], ["O", "96h", 0.0266, 0.0569, 0.6505]], "relaxed_in": "r²SCAN", "starting_structure": "a calculated one from the Materials Project"}, "values": {"host_band_gap_eV": 5.2, "stable_charges": null, "transition_levels": [{"charges": "+1/0", "above_valence_band_eV": null, "below_conduction_band_eV": null}, {"charges": "0/-1", "above_valence_band_eV": null, "below_conduction_band_eV": null}], "formation_energy_with_fermi_level_at_valence_band_top_eV": {"+1": -1.19, "0": null, "-1": 8.43}, "formation_energy_with_fermi_level_in_mid_gap_eV": 1.41, "growth_for_these_energies": {"favours_the_defect": "most", "chemical_potentials_from_elements_at_0_K_eV": {"Cl": -1.94, "O": -3.36}, "in_equilibrium_with": ["solid Ga₂O₃ from the Materials Project", "solid GaO from our own calculations", "solid LuOCl (structure by analogy)"]}, "unpaired_electrons": {"+1": 0, "0": 1, "-1": 0}}, "ground_state": {"method": "r²SCAN", "program": "our DFT code", "energy_above_hull_meV_per_atom": 0, "magnetic_order": "none"}, "notes_on_the_results": {"notes": ["Aligned by the mean electrostatic potential, HSE06's valence-band top lies 0.84 eV below r²SCAN's, and its conduction-band bottom 0.33 eV above r²SCAN's, whose gap is 4.04 eV with the supercell's settings. Unless it is said below, a deep level stays put while those edges move, so its depth changes by that edge's shift.", "The formation energies and levels are from single points in our DFT code with r²SCAN, at the same k-point, on the structures that VASP relaxed: the perfect cell's and the defect's at charges of +1, 0 and −1, and also as the trapped electron distorts it. The elements' energies are our DFT code's too, as the chemical potentials are. The structures, the spins, the orbitals that decide which states count and the relaxation that follows a capture are VASP's. So are r²SCAN's own gap and band edges above.", "The charges' crossing (+1/−1) lies 4.81 eV above the valence-band top.", "At a charge of +1, it has 2 Ga at 2.24 to 2.36 Å and 2 Lu at 2.64 Å, where O had 2 Ga at 1.84 to 1.99 Å and 2 Lu at 2.31 to 2.39 Å, and lies 0.3 Å off the site. At a charge of −1, it has 2 Ga at 2.37 to 2.58 Å, 2 Lu at 2.62 to 2.68 Å and 5 O at 2.79 to 2.87 Å, where O had 2 Ga at 1.84 to 1.99 Å, 2 Lu at 2.31 to 2.39 Å and 4 O at 2.64 to 2.93 Å, and lies 0.4 Å off the site, and one Ga atom has moved 1.0 Å away from the defect's site. At a charge of 0 the defect has the localised electron. 32% of its orbital is on one Ga, with 31% in all on four O and 7% on another Ga nearby. The first Ga's 3 bonds to O, of 1.78 to 1.82 Å, lengthen by 0.08 Å, and its bond to Cl, of 2.24 Å, lengthens by 0.21 Å. The Ga moves 0.33 Å relative to those neighbours.", "The following capture's numbers are only for information, and aren't settled, since the energy of one of its two charges isn't. At a charge of 0 the defect can capture a hole from the valence-band top, which frees 4.64 eV. The atoms then move, by 3.4 amu^½ Å in mass-weighted distance, and give 1.55 eV to phonons, so the emission peaks at 3.09 eV. Of that relaxation, 0.32 eV is the correction for the cell's size, mostly for the ions' polarisation beyond it. The motion and its forces are only those within the cell. By the forces that set off that motion, the phonons' mean energy is 59 meV, and so the Huang–Rhys factor is 26. That makes the band 0.71 eV wide at half its height in the cold, and 0.79 eV at 300 K. The two states' parabolas cross 1.5 eV up, which is the classical barrier to capture without light. Any error in HSE06's gap passes into these energies.", "At a charge of 0 the electron is loosely trapped. In our tests such ones came out up to 1.1 eV deeper than in HSE06, so that charge's energy and levels aren't settled.", "These numbers aren't settled, and are only for information. The charges that came out stable are +1, 0 and −1. With the Fermi level at the valence-band top, the formation energy came out at 3.44 eV at a charge of 0. A localised carrier's energy is from an orbital of the distorted cell without it, and moves with its band edge from r²SCAN to HSE06. Counted from the valence-band top, the runs put the level (+1/0) at 4.63 eV and the level (0/−1) at 4.99 eV.", "Cl₂ and O₂ are taken as no richer than at 1000 K and 1 bar, and all else is at 0 K. With the Fermi level less than 1.19 eV above the valence-band top its energy is below zero, so it would form until it had pushed the Fermi level back. The supercell's shape and volume were held, and the strain around this Cl reaches its images, so the formation energies may be too high or too low.", "Only the nearest neighbours are listed, so longer bonds may be left out. HSE06 often makes so wide a gap too narrow, by a few tenths of an eV or, in the widest, by over 2 eV, so levels may lie further from one edge or both than is given, and one just inside the true gap may be missed. The edges' error also passes into the formation energies of charged states, and of those with a shallow or localised carrier."]}, "run_times": {"this_property": ["Our DFT code, r²SCAN single point (80 atoms, 3×3×3 k-mesh): 17 s on 16 vCPUs (AMD EPYC).", "Our DFT code, r²SCAN single point, 5 runs (80 atoms, 1 k-point): from 52 s (charged cell) to 1.9 min (spin-polarised) on 4 vCPUs (Intel Xeon), summing to 5.9 min.", "Our DFT code, HSE06 single point (80 atoms, 2×2×2 k-mesh): 3.9 min on 32 vCPUs (AMD EPYC).", "Our DFT code, r²SCAN single point with band energies (80 atoms, 3×3×3 k-mesh, bands at 4 k-points): 20 s on 16 vCPUs (AMD EPYC).", "Our DFT code, r²SCAN DFPT Γ-point phonons, permittivity and Born charges with their ground state (80 atoms, 3×3×3 k-mesh, further k-points of its own for the field's response): 8.7 min on 16 vCPUs (AMD EPYC).", "pydefect, finite-size charge corrections, 16 runs: 2 to 4 s each on 4 vCPUs, summing to 36 s.", "Our DFT code, r²SCAN single point with band energies, 2 runs (80 atoms, 3×3×3 k-mesh, bands at 11 k-points): 94 s to 2.9 min each on 4 vCPUs (Intel Xeon).", "Its runs, timed or not, include those on the perfect crystal, and any on an element, but not those behind its hull of competing phases."]}}